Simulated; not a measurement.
{"formula": "NiPt2Te6", "space_group": "C2/m", "property": "band gap", "method": {"name": "HSE06, without phonons or spin–orbit coupling, but for the values that name the coupling", "program": "dft", "known_error": "In our tests HSE06 closed several narrow gaps, of up to 0.3 eV, and an optical one of 0.75 eV. A zero can also be false where the real crystal has a lower symmetry."}, "notes": ["The calculation keeps the crystal's symmetry, so it could miss a gap that needs orbitals or charges to order, or atoms to pair."], "structure": {"cell": {"a": 11.97, "b": 3.912, "c": 10.789, "beta": 112.31}, "sites": [["Ni", "2a", 0, 0, 0], ["Pt", "4i", 0.3364, 0, 0.6692], ["Te", "4i", 0.0001, 0, 0.7604], ["Te", "4i", 0.3285, 0, 0.4168], ["Te", "4i", 0.3484, 0, 0.9218]], "relaxed_in": "r²SCAN+rVV10", "starting_structure": "a calculated one from the Alexandria database"}, "values": {"band_gap_eV": 0.0, "band_gap_with_spin_orbit_eV": 0.0}, "ground_state": {"method": "r²SCAN+rVV10", "program": "dft", "energy_above_hull_meV_per_atom": 35, "band_gap_eV": 0.0, "band_gap_with_spin_orbit_eV": 0.0, "magnetic_order": "none"}, "notes_on_the_results": {"notes": ["When HSE06 is made self-consistent with spin–orbit coupling, there is still no gap.", "The remaining notes are on the crystal's structure and ground state.", "Spin–orbit coupling takes the ground state's density of states at the Fermi level from 0.32 to 0.39 per eV per atom."]}, "run_times": {"this_property": ["HSE06 single point with band energies (9 atoms, 100 k-points, bands at 11 k-points): 51 s on 16 vCPUs (AMD EPYC).", "HSE06 single point (9 atoms, 100 k-points): 29 s on 16 vCPUs (AMD EPYC).", "r²SCAN+SOC single point with band energies (9 atoms, 135 k-points, with a search for the band edges over many further k-points): 25 s on 16 vCPUs (AMD EPYC).", "HSE06+SOC single point with band energies (9 atoms, 100 k-points, bands at 2 k-points): 4.4 min on 32 vCPUs (AMD EPYC).", "r²SCAN single point (9 atoms, 36 k-points): 10 s on 4 vCPUs (AMD EPYC).", "r²SCAN single point (9 atoms, 432 k-points): 13 s on 16 vCPUs (AMD EPYC).", "r²SCAN single point with band energies (9 atoms, 200 k-points, bands at 282 k-points): 23 s on 16 vCPUs (AMD EPYC).", "Together these used 3.0 vCPU-hours."]}}